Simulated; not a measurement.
{"material": "amorphous SiO₂/largely crystalline HfO₂ with an oxide layer of 50% Ba and 50% Sc", "family": "dipole layers between amorphous silica and largely crystalline hafnia", "design": {"dopant": "Sc", "codopant": "Ba", "share": 50}, "added_cations_1e14_per_cm2": {"Ba": 3.63, "Sc": 3.63}, "method": "Learned potentials made this structure. NEP89 quenched the two films, and PET-MAD relaxed them, and then, with every mass set to 25 u, melted the middle of the stack at 5000 K, held it at 3200 K for 4.5 ps, cooled it to 1400 K in 9 ps and then to 100 K, and relaxed it. r²SCAN at 500 eV (PAW, Γ point, dipole correction) then relaxed it for up to 12 steps, towards 0.12 eV/Å. Atoms tagged 0 stayed where the potentials put them, and those tagged 2 moved as one body. The undoped stacks' and crystalline oxides' values were calculated beforehand in the DFT code, with the same PAW files. A threshold shift is the vacuum step of a blank, which is the same stack with a layer of HfO₂, less this stack's.", "check_against_measurements": "This method missed its check: for six elements, differences between mean shifts were 0.32 V off, where 0.25 was allowed and predicting no change gives 0.44. That supports a large change's direction, and not its size. The other quantities are unchecked. No measured shift was compared for Ba. Measured with Sc alone, in other stacks: −0.05 V for a whole film of its oxide, with fixed charge taken out (Adachi et al., ECS Transactions 11(4), 157, 2007).", "limits": "There is no silicon channel, gate metal or fixed charge, and the layer was put at the interface by hand. The potentials have no explicit long-range electrostatics. PET-MAD's energies favour large dipoles more than r²SCAN's do, so it probably exaggerates differences between layers. The slab's free faces can set its gap. The melt's height is fixed by an assumed volume for each oxide, which the added thickness mostly repeats.", "note": "This is one small glass. Its step scatters from glass to glass by 0.6 to 1.2 V, depending on the layer, so only the mean of many is a prediction. A state's shares are as the DFT code divides it among the atoms, and another division would give other shares.", "zero_of_the_shifts": "The blank only adds HfO₂ to HfO₂, which should shift nothing, yet its vacuum step lies 0.26 ± 0.05 V from that of the stack with no layer, for an unknown cause. So the zero of these shifts is unsure by about that much, and those from the blank were mostly more negative than the measured ones.", "threshold_shift_of_all_cells_V": {"mean": -0.88, "standard_error": 0.081, "cells": 128, "mean_from_the_stack_with_no_layer": -0.615}, "r2SCAN": {"vacuum_step_hafnia_less_silica_eV": -1.046, "slab_gap_eV": 4.09, "highest_filled_state_shares": {"O": 0.92, "Si": 0.0, "Hf": 0.02, "Ba": 0.01, "Sc": 0.05}, "lowest_empty_state_shares": {"O": 0.41, "Si": 0.0, "Hf": 0.55, "Ba": 0.01, "Sc": 0.03}, "threshold_shift_V": -0.543, "largest_force_left_eV_per_angstrom": 0.095, "dopants": {"Ba": {"effective_coordination_number": 4.99, "oxygen_bond_angstrom": 2.677, "share_of_its_oxygens_on_Si": 0.59, "share_of_its_oxygens_on_Hf": 0.35}, "Sc": {"effective_coordination_number": 4.78, "oxygen_bond_angstrom": 2.074, "share_of_its_oxygens_on_Si": 0.56, "share_of_its_oxygens_on_Hf": 0.44}}, "Si_O_Si_bridges": 42, "oxygens_on_one_Si": 12, "O_O_bonds": 0}, "structure_from_the_learned_potentials": {"cell_angstrom": [10.5, 10.5, 29.0], "elements": "O Si O O Si O O O O O O O Si Si O O Si Si O O Si O O O O O O Si Si O Si Si O Si Si Si O Si O O O Si Si O O O O O Si Si O O Si Si O O O O O O Si O O O O Si O O O O Si O O O O Hf O O Hf O O O O O O O Hf O O O O O O Hf O O O O Hf O O O Hf Hf O O Hf Hf O O O O O O O O Hf O Hf O Hf Hf O Hf O Hf O Hf O Hf Hf O Hf O O Hf O Hf Hf O O Hf O Hf O Ba Sc O O O O Ba Ba Sc O O Ba O Sc O Sc O", "tags": "111010100010011100000100100111111011000101011111000100100001010010110010122222112211112221212122112212111122211111121222122221212111212122211211111111111111111111", "positions_angstrom": [[2.811, 2.598, 9.901], [3.302, 0.053, 13.423], [2.629, 0.862, 12.132], [10.174, 3.996, 5.148], [4.314, 7.539, 13.023], [6.128, 1.006, 5.625], [4.55, 4.59, 10.276], [4.032, 7.667, 8.249], [0.287, 7.834, 7.463], [8.171, 8.088, 7.813], [10.323, 5.07, 12.293], [9.475, 1.37, 5.539], [5.433, 10.312, 6.52], [4.121, 3.352, 9.272], [9.496, 9.081, 9.852], [8.882, 2.966, 11.782], [9.619, 8.668, 8.213], [2.504, 10.096, 6.781], [2.319, 4.42, 5.526], [2.261, 8.677, 5.979], [0.765, 8.012, 5.919], [6.77, 7.15, 9.816], [1.303, 0.606, 6.408], [10.314, 9.224, 5.308], [9.084, 0.345, 11.883], [5.412, 8.695, 6.202], [7.575, 3.194, 5.449], [10.288, 7.285, 15.141], [4.382, 4.702, 11.905], [3.653, 6.142, 12.332], [8.454, 10.218, 10.534], [10.213, 3.792, 11.325], [10.192, 4.175, 9.754], [4.936, 7.294, 6.945], [6.005, 8.319, 10.682], [2.482, 2.352, 11.485], [6.409, 2.52, 7.752], [6.594, 1.3, 8.813], [6.242, 6.45, 7.392], [5.261, 2.073, 9.628], [8.523, 5.543, 8.371], [8.787, 1.71, 12.813], [10.264, 0.127, 6.192], [7.957, 0.975, 9.589], [0.936, 2.767, 11.621], [4.646, 0.838, 13.824], [7.109, 9.463, 10.935], [5.688, 4.411, 12.812], [9.132, 2.937, 5.856], [0.816, 5.0, 5.78], [6.099, 10.469, 8.003], [2.2, 7.997, 10.219], [6.217, 2.586, 6.127], [9.75, 4.507, 8.245], [9.528, 8.483, 14.398], [9.269, 3.171, 7.46], [0.504, 5.069, 7.378], [4.152, 6.164, 6.068], [0.719, 6.55, 5.215], [4.661, 9.056, 10.161], [3.755, 4.588, 6.299], [7.358, 1.751, 13.578], [2.544, 9.824, 8.373], [3.454, 4.271, 7.863], [1.074, 6.605, 14.328], [7.463, 6.754, 8.385], [3.413, 8.931, 12.962], [4.672, 7.191, 14.527], [3.888, 0.28, 6.379], [4.923, 3.544, 5.8], [3.284, 8.647, 9.3], [9.679, 10.195, 7.655], [1.489, 0.595, 20.088], [2.768, 2.375, 21.832], [0.042, 2.366, 22.027], [4.172, 7.616, 22.322], [2.8, 0.618, 23.783], [8.052, 0.618, 23.784], [10.253, 4.054, 18.056], [5.444, 3.681, 15.649], [0.036, 5.863, 22.031], [8.046, 4.117, 23.798], [3.435, 4.108, 20.299], [9.147, 5.889, 18.166], [6.688, 4.176, 19.39], [3.43, 7.961, 17.179], [9.419, 4.113, 22.323], [2.796, 4.115, 23.793], [0.361, 0.612, 23.842], [9.178, 4.077, 20.131], [2.759, 5.861, 21.835], [6.54, 2.115, 17.856], [8.009, 5.861, 21.837], [7.88, 5.812, 19.705], [8.018, 2.377, 21.837], [0.042, 9.361, 22.024], [6.063, 9.373, 18.001], [4.015, 7.662, 19.99], [1.509, 2.366, 23.415], [8.048, 7.614, 23.788], [1.048, 9.337, 18.394], [5.607, 7.621, 23.852], [5.148, 7.432, 18.109], [0.027, 0.691, 18.656], [1.484, 7.584, 19.991], [6.661, 0.585, 19.903], [4.172, 4.117, 22.322], [6.76, 2.369, 23.419], [5.288, 9.366, 22.031], [3.494, 3.357, 12.308], [9.156, 0.651, 20.209], [9.357, 5.957, 15.24], [9.181, 7.618, 20.166], [4.092, 5.505, 18.244], [9.139, 2.245, 18.161], [0.357, 7.614, 23.847], [5.513, 3.983, 17.644], [5.612, 0.617, 23.845], [9.424, 7.612, 22.32], [5.605, 4.117, 23.851], [7.689, 9.3, 19.647], [4.178, 0.619, 22.319], [2.796, 7.614, 23.79], [6.756, 5.866, 23.423], [5.293, 2.37, 22.03], [7.802, 2.331, 19.637], [5.285, 5.869, 22.036], [2.595, 9.398, 19.703], [2.766, 9.365, 21.834], [2.752, 5.936, 19.698], [0.031, 7.5, 18.574], [4.088, 2.55, 18.218], [1.508, 9.362, 23.415], [1.106, 2.676, 18.709], [8.018, 9.364, 21.835], [2.756, 2.278, 19.728], [0.354, 4.113, 23.849], [9.429, 0.614, 22.317], [6.758, 9.366, 23.417], [4.046, 0.602, 20.204], [9.024, 9.46, 18.195], [1.504, 5.861, 23.419], [6.262, 5.999, 17.202], [5.194, 0.692, 18.46], [0.471, 7.807, 16.541], [0.65, 7.78, 11.965], [1.011, 1.924, 15.163], [2.273, 0.085, 14.714], [10.473, 3.64, 16.177], [3.326, 10.411, 17.938], [5.702, 7.705, 12.162], [6.933, 6.011, 14.586], [8.52, 10.449, 15.709], [0.222, 4.685, 14.291], [1.182, 5.576, 18.448], [1.843, 3.574, 14.494], [3.051, 5.627, 15.743], [0.497, 0.611, 16.648], [2.098, 9.487, 16.58], [9.91, 1.713, 13.989], [5.547, 2.615, 13.885], [6.687, 7.46, 19.614]]}, "structure_after_r2SCAN": {"cell_angstrom": [10.5, 10.5, 29.0], "elements": "O Si O O Si O O O O O O O Si Si O O Si Si O O Si O O O O O O Si Si O Si Si O Si Si Si O Si O O O Si Si O O O O O Si Si O O Si Si O O O O O O Si O O O O Si O O O O Si O O O O Hf O O Hf O O O O O O O Hf O O O O O O Hf O O O O Hf O O O Hf Hf O O Hf Hf O O O O O O O O Hf O Hf O Hf Hf O Hf O Hf O Hf O Hf Hf O Hf O O Hf O Hf Hf O O Hf O Hf O Ba Sc O O O O Ba Ba Sc O O Ba O Sc O Sc O", "tags": "111010100010011100000100100111111011000101011111000100100001010010110010122222112211112221212122112212111122211111121222122221212111212122211211111111111111111111", "positions_angstrom": [[2.803, 2.503, 9.805], [3.279, -0.113, 13.293], [2.636, 0.707, 11.992], [10.174, 3.996, 5.148], [4.329, 7.411, 13.002], [6.128, 1.006, 5.625], [4.498, 4.549, 10.242], [4.032, 7.667, 8.249], [0.287, 7.834, 7.463], [8.171, 8.088, 7.813], [10.328, 4.908, 12.238], [9.475, 1.37, 5.539], [5.433, 10.312, 6.52], [4.102, 3.317, 9.235], [9.494, 9.036, 9.842], [8.854, 2.851, 11.659], [9.619, 8.668, 8.213], [2.504, 10.096, 6.781], [2.319, 4.42, 5.526], [2.261, 8.677, 5.979], [0.765, 8.012, 5.919], [6.777, 7.12, 9.816], [1.303, 0.606, 6.408], [10.314, 9.224, 5.308], [9.105, 0.248, 11.853], [5.412, 8.695, 6.202], [7.575, 3.194, 5.449], [10.309, 7.063, 14.962], [4.355, 4.574, 11.865], [3.658, 5.996, 12.366], [8.441, 10.156, 10.514], [10.212, 3.656, 11.255], [10.226, 4.144, 9.722], [4.936, 7.294, 6.945], [5.989, 8.278, 10.674], [2.469, 2.208, 11.379], [6.409, 2.52, 7.752], [6.594, 1.3, 8.813], [6.242, 6.45, 7.392], [5.269, 2.066, 9.626], [8.523, 5.543, 8.371], [8.786, 1.623, 12.727], [10.264, 0.127, 6.192], [7.946, 0.924, 9.585], [0.918, 2.607, 11.518], [4.634, 0.643, 13.697], [7.102, 9.409, 10.951], [5.685, 4.235, 12.706], [9.132, 2.937, 5.856], [0.816, 5.0, 5.78], [6.099, 10.469, 8.003], [2.193, 7.948, 10.179], [6.217, 2.586, 6.127], [9.75, 4.507, 8.245], [9.614, 8.288, 14.202], [9.269, 3.171, 7.46], [0.504, 5.069, 7.378], [4.152, 6.164, 6.068], [0.719, 6.55, 5.215], [4.657, 9.038, 10.161], [3.755, 4.588, 6.299], [7.356, 1.621, 13.479], [2.544, 9.824, 8.373], [3.454, 4.271, 7.863], [1.097, 6.366, 14.187], [7.463, 6.754, 8.385], [3.394, 8.765, 12.888], [4.734, 7.103, 14.505], [3.888, 0.28, 6.379], [4.923, 3.544, 5.8], [3.278, 8.64, 9.297], [9.679, 10.195, 7.655], [1.483, 0.273, 19.883], [2.731, 2.039, 21.607], [0.006, 2.031, 21.802], [4.136, 7.28, 22.098], [2.764, 0.282, 23.558], [8.015, 0.283, 23.559], [10.226, 3.752, 17.904], [5.425, 3.462, 15.476], [-0.001, 5.527, 21.806], [8.009, 3.782, 23.573], [3.412, 3.778, 20.071], [9.127, 5.581, 17.962], [6.67, 3.848, 19.208], [3.33, 7.697, 17.164], [9.382, 3.778, 22.098], [2.759, 3.779, 23.568], [0.325, 0.276, 23.617], [9.156, 3.762, 19.911], [2.723, 5.525, 21.61], [6.525, 1.809, 17.63], [7.973, 5.525, 21.612], [7.844, 5.507, 19.481], [7.982, 2.041, 21.612], [0.006, 9.026, 21.799], [6.023, 9.053, 17.798], [4.006, 7.327, 19.818], [1.473, 2.03, 23.19], [8.012, 7.278, 23.563], [1.004, 9.044, 18.213], [5.571, 7.285, 23.627], [5.132, 7.134, 17.963], [0.014, 0.388, 18.476], [1.473, 7.27, 19.775], [6.627, 0.277, 19.673], [4.135, 3.782, 22.097], [6.724, 2.033, 23.194], [5.252, 9.03, 21.806], [3.469, 3.214, 12.22], [9.118, 0.304, 19.99], [9.353, 5.762, 15.074], [9.155, 7.301, 19.946], [4.081, 5.194, 18.042], [9.115, 1.926, 17.962], [0.321, 7.279, 23.622], [5.492, 3.678, 17.478], [5.575, 0.282, 23.62], [9.387, 7.276, 22.095], [5.568, 3.782, 23.626], [7.669, 8.998, 19.43], [4.141, 0.284, 22.094], [2.76, 7.278, 23.565], [6.719, 5.531, 23.198], [5.256, 2.034, 21.805], [7.77, 2.008, 19.421], [5.249, 5.533, 21.811], [2.59, 9.064, 19.465], [2.73, 9.029, 21.609], [2.732, 5.613, 19.486], [0.02, 7.183, 18.379], [4.08, 2.249, 18.007], [1.472, 9.026, 23.19], [1.095, 2.358, 18.496], [7.982, 9.029, 21.61], [2.74, 1.945, 19.507], [0.318, 3.777, 23.624], [9.392, 0.278, 22.092], [6.722, 9.03, 23.192], [4.035, 0.268, 19.971], [8.977, 9.144, 17.963], [1.468, 5.526, 23.194], [6.283, 5.705, 17.086], [5.171, 0.387, 18.22], [0.473, 7.544, 16.371], [0.596, 7.556, 11.86], [1.025, 1.714, 15.069], [2.244, -0.077, 14.566], [10.415, 3.384, 16.021], [3.272, 10.181, 17.702], [5.69, 7.591, 12.114], [6.92, 5.714, 14.52], [8.509, 10.245, 15.523], [0.215, 4.437, 14.207], [1.162, 5.257, 18.251], [1.867, 3.365, 14.427], [3.079, 5.418, 15.569], [0.462, 0.315, 16.462], [2.038, 9.231, 16.399], [9.918, 1.673, 13.878], [5.521, 2.421, 13.736], [6.656, 7.156, 19.438]]}, "run_times": ["melt and quench of 2 cells with the learned potential PET-MAD, 64 runs (162 atoms): 1,989 to 7,762 s each on 4 vCPUs (AMD EPYC, Intel Xeon).", "r²SCAN relaxation, 128 runs (162 atoms): 109 to 644 s each on 16 vCPUs (AMD EPYC, Intel Xeon).", "HSE06 single point, 4 runs (162 atoms): 524 to 730 s each on 16 vCPUs (AMD EPYC)."]}